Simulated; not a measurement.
{"formula": "RbPdNp2S4", "space_group": "Cmcm", "property": "Bader charges", "method": {"name": "r²SCAN, with Bader's analysis of the density", "program": "our DFT code", "known_error": "In our tests on over 100 crystals, our DFT code's and VASP's mean charges of an element differed by 0.01 e in the median, and by about 0.3 e at most, in perchlorates, where our DFT code's match a calculation with all the electrons."}, "notes": ["Sites are numbered by element in the order of the structure's list, and are given only where an element's atoms differ by 0.05 e or more.", "A Bader charge is not an oxidation state: in a salt it's usually smaller, and in an alloy it also counts how the atoms share the space.", "Our own script averages the atoms' charges, and gives any maximum of the density on a bond between two like atoms of a non-metal or metalloid to those atoms.", "Electrons between the atoms, as in an electride, count as an atom's unless the density has a maximum there.", "The values leave out spin–orbit coupling.", "The remaining notes are on the crystal's structure and ground state.", "A partly filled 5f shell has several states in r²SCAN, and a calculation can end in one that is up to 0.1 eV per atom above the lowest, with another gap and another ranking of the magnetic orders. In our tests, r²SCAN's volumes for metals with moments on uranium, plutonium or americium ran from 6% too small to 15% too large.", "The ground state's moments on neptunium are the spins alone, without the orbital moments that spin–orbit coupling brings. The real moments on neptunium, and their order, may be quite different, and in many such metals they vanish.", "DFT can miss strong correlation in the 5f bands of neptunium, so the real states at the Fermi level may be quite different.", "r²SCAN can give a metal moments that are too large, or that the real one lacks, and can choose the wrong order."], "caution": "The crystal's structure or ground state is in some doubt; see the notes after the results.", "values": {"mean_charges_e": {"Rb": 0.81, "Pd": -0.01, "Np": 1.89, "S": -1.14}, "charges_of_unlike_sites_e": {"S1": -1.31, "S2": -0.99, "S3": -1.14}, "mean_basin_volumes_Å3": {"Rb": 25.8, "Pd": 19.6, "Np": 20.6, "S": 27.7}}, "structure": {"cell": {"a": 4.11, "b": 13.84, "c": 13.898}, "sites": [["Rb", "4c", 0, 0.109, 0.25], ["Pd", "4c", 0, 0.8371, 0.25], ["Np", "8f", 0, 0.3657, 0.0653], ["S", "4a", 0, 0, 0], ["S", "4c", 0, 0.4294, 0.25], ["S", "8f", 0, 0.2621, 0.604]], "relaxed_in": "r²SCAN", "starting_structure": "a calculated one from the Alexandria database"}, "ground_state": {"method": "r²SCAN", "program": "our DFT code", "energy_above_hull_meV_per_atom": 7, "magnetic_order": "ferromagnetic", "kind_of_order_is_decided_in_this_method": false}, "notes_on_the_results": {"notes": ["The remaining notes are on the crystal's structure and ground state.", "The magnetic order is undecided, since the states that were compared may fill their orbitals differently."]}, "run_times": {"this_property": ["Our DFT code, r²SCAN single point with Bader charges (16 atoms, 240 k-points, spin-polarised): 12 min on 16 vCPUs (Intel Xeon)."]}}